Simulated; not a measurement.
{"formula": "Nb7Co6", "space_group": "R-3m", "property": "altermagnetism and spin splitting", "method": {"name": "r²SCAN", "program": "dft", "known_error": "Its classing of a given order agreed with a second analysis for all 137 antiferromagnets in our tests, so it is as sure as the calculated order and structure."}, "notes": ["The remaining notes are on the crystal's structure and ground state.", "r²SCAN puts the magnetic metals Cr, Fe and Co too low in energy beside many of their compounds, so one that has been made can seem unstable, most of all where that element is among its competing phases.", "r²SCAN can give a metal moments that are too large, or that the real one lacks, and can choose the wrong order."], "caution": "The crystal's structure or ground state is in some doubt; see the notes after the results.", "values": {"is_altermagnet": false, "largest_spin_moment_within_a_sphere_μB": 1.16, "best_other_order_less_best_altermagnet_meV_per_magnetic_atom": -12}, "structure": {"cell": {"a": 4.969, "c": 26.214}, "sites": [["Nb", "3a", 0, 0, 0], ["Nb", "6c", 0, 0, 0.1654], ["Nb", "6c", 0, 0, 0.3464], ["Nb", "6c", 0, 0, 0.4505], ["Co", "18h", 0.1626, 0.8374, 0.7452]], "relaxed_in": "r²SCAN", "starting_structure": "a calculated one from the Materials Project"}, "ground_state": {"method": "r²SCAN", "program": "dft", "energy_above_hull_meV_per_atom": 41, "magnetic_order": "antiferromagnetic"}, "notes_on_the_results": {"notes": ["In the calculated order, spins are opposed in 2/3 of the Co–Co pairs at 2.42 Å and in 2/3 at 2.54 Å. The real crystal's pattern can be another.", "It isn't an altermagnet, since an inversion takes one spin's atoms to the other's, which makes the two spins' bands the same at every k-point. Of the orders that were searched, the best altermagnet lies 12 meV per Co higher. That compares the best order of each sort on the structure and k-points of the search's rougher runs, and so leaves out what each gains by relaxing.", "The remaining notes are on the crystal's structure and ground state.", "In its magnetic order, a distortion strains the crystal by up to 1.7% and shifts atoms by up to 0.01 Å, which is averaged out in the structure that is given."]}}